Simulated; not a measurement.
{"material": "amorphous Al₆₅Si₃₅ oxynitride with 50% N", "nominal_atomic_percent": {"Al": 27.78, "N": 28.63, "O": 28.63, "Si": 14.96}, "how_its_cells_were_made": "The learned potential PET-MAD-S 1.6 cooled 6 melts of about 101 atoms (starting temperature 3400 to 4200 K) at 75 to 93 K/ps, with its pressure corrected to DFT's, to 45% of their starting temperature, and then to 300 K in a few ps. VASP, in r²SCAN+rVV10 without spin, then relaxed each glass's atoms and volume at 0 K. Springs kept the hot anions from pairing. So fast a quench leaves more disorder than a real glass has, and the composition may really crystallise or unmix.", "cell": "Number 1 of 6. One cell's values scatter about the glass's.", "atoms_in_the_cell": {"Al": 29, "N": 29, "O": 30, "Si": 15}, "structure": {"method": "A learned potential's quench, last relaxed in r²SCAN+rVV10 by our DFT code.", "cubic_cell_side_angstrom": 10.552, "positions_angstrom": {"Al": [[2.98, 3.07, 7.52], [2.24, 4.54, 3.67], [6.95, 6.35, 2.43], [3.13, 2.49, 10.52], [7.27, 9.35, 2.93], [9.32, 3.51, 7.86], [5.24, 5.65, 10.5], [0.65, 8.66, 5.49], [9.88, 0.56, 9.04], [4.31, 5.89, 6.36], [8.89, 2.49, 0.17], [9.31, 4.74, 1.67], [0.82, 7.11, 2.58], [1.94, 0.53, 6.9], [3.77, 6.94, 1.77], [7.41, 4.83, 6.18], [6.0, 7.29, 7.78], [1.0, 8.78, 8.04], [4.84, 10.17, 2.01], [0.18, 6.16, 9.24], [3.21, 7.79, 9.24], [7.11, 3.2, 3.18], [0.79, 3.4, 9.57], [2.54, 5.09, 10.42], [8.88, 7.38, 7.33], [4.84, 8.22, 4.04], [10.19, 5.87, 4.63], [7.29, 4.81, 9.43], [7.21, 7.32, 5.41]], "N": [[4.76, 9.42, 5.51], [8.72, 6.21, 5.73], [4.6, 1.41, 10.27], [7.31, 8.46, 6.98], [4.14, 7.42, 7.63], [0.86, 4.53, 4.92], [3.63, 6.53, 10.51], [2.6, 3.72, 9.14], [5.8, 3.97, 10.0], [9.17, 2.94, 6.14], [6.47, 6.55, 9.44], [0.51, 0.47, 2.38], [9.07, 6.9, 9.09], [5.29, 5.76, 1.86], [4.02, 4.08, 6.46], [5.8, 2.88, 1.96], [4.42, 1.71, 4.83], [4.06, 4.18, 3.78], [1.46, 7.42, 9.04], [4.13, 8.55, 2.41], [6.11, 6.12, 6.3], [1.42, 2.12, 0.3], [6.93, 0.72, 5.96], [6.69, 7.74, 3.71], [7.35, 1.54, 0.03], [9.84, 2.38, 9.17], [6.61, 3.46, 5.1], [2.13, 9.2, 6.52], [9.41, 10.46, 0.23]], "O": [[1.43, 2.33, 6.61], [2.11, 0.6, 4.59], [0.78, 10.55, 8.22], [10.16, 5.82, 2.74], [0.51, 8.43, 1.54], [9.92, 2.97, 1.7], [0.07, 4.65, 8.22], [5.96, 10.44, 3.56], [8.52, 4.31, 0.12], [3.6, 9.54, 9.35], [8.53, 0.14, 8.04], [3.41, 1.19, 7.78], [0.74, 5.07, 0.09], [2.31, 6.07, 2.56], [6.56, 9.93, 1.36], [3.64, 0.84, 2.32], [5.8, 10.47, 8.22], [8.93, 9.43, 2.67], [0.05, 2.04, 4.32], [8.08, 1.88, 3.76], [7.42, 9.02, 9.85], [3.45, 3.97, 1.09], [3.7, 7.17, 5.13], [0.62, 7.39, 4.34], [7.93, 7.01, 1.11], [2.02, 2.7, 2.98], [7.76, 4.31, 7.85], [10.36, 10.06, 4.99], [10.3, 8.24, 6.91], [7.84, 4.78, 2.76]], "Si": [[4.82, 3.39, 5.13], [10.14, 9.78, 1.63], [3.14, 1.52, 3.66], [3.64, 8.44, 6.31], [7.81, 7.44, 10.08], [0.51, 0.56, 4.05], [0.82, 2.05, 1.81], [7.19, 10.19, 7.33], [5.47, 0.34, 5.08], [7.67, 10.41, 0.17], [4.7, 4.16, 2.2], [0.26, 3.07, 5.54], [5.91, 2.46, 0.24], [7.82, 2.11, 5.35], [4.4, 0.34, 8.94]]}}, "density": {"method": "The volume that VASP's r²SCAN+rVV10 gave after the learned potential's quench.", "known_error": "It was 4% from the measured density (root mean square) in 45 oxide glasses and dense films.", "g_per_cm3": 2.95}, "thermal_conductivity": {"method": "Calculated by the harmonic theory of Allen and Feldman, in r²SCAN+rVV10 without spin, by our plane-wave PAW DFT code. That relaxed the cell's atoms again at its volume, to 0.003 eV/Å, and found its force constants by perturbation theory, at 500 eV and Γ. They were interpolated to 4×4×4 wavevectors, with the long-ranged forces of the Born charges. A mode's diffusivity sums its couplings to the others by the heat flux, and we gave that sum's delta function a Gaussian's standard deviation of 1.6 meV, which is four spacings of the lower half of the modes. The modes have Bose–Einstein statistics, and the structure is frozen at every temperature. Anharmonicity, the long free paths of sound waves, any electrons' heat and a film's interfaces are left out.", "known_error": "It usually reads low, and it failed its check on films. For about 55 bulk oxide glasses at room temperature, it gave a median 0.8 of the measured value, and 0.65 to 1.1 for eight in ten. About a quarter of those were measured as diffusivities, which we multiplied by our own heat capacities. For 19 oxide and nitride films the median was 0.8 too, but that range was 0.5 to 1.6, and it predicted the changes between one laboratory's films no better than assuming none. In–Zn and In–Ga–Zn oxides read 0.45 to 0.75, and no oxide of Hf or Zr could be checked. Other temperatures are nearly unchecked, and the cold values can be much lower still, as Si₃N₄'s was at 100 K.", "cautions": ["Some of these results are doubtful; see the notes after them."], "at_300_k_w_per_m_k": 1.36, "along_x_y_and_z_at_300_k_w_per_m_k": [1.44, 1.43, 1.21], "by_temperature_w_per_m_k": {"100 K": 0.514, "150 K": 0.821, "200 K": 1.06, "250 K": 1.23, "300 K": 1.36, "400 K": 1.53, "500 K": 1.63, "600 K": 1.7}, "notes_on_the_results": {"cautions": ["In this cell, halving or doubling the Gaussian changes the value at 100 K by 12%."]}}, "dielectric_response": {"method": "Perturbation theory in r²SCAN+rVV10 by our DFT code, on a shifted 2×2×2 mesh, with the ions' part from the harmonic modes at Γ. One soft mode can dominate that part in a cell.", "known_error": "These weren't themselves checked against measurements. In 356 oxide cells both constants were a median 2% above those of a method in VASP, whose static constant erred by about 25% against measured oxides. That one was 1.6 to 1.8 times too high for five of nine films with much La or Zr, and only 0.4 to 0.6 of the four highest measured constants, those of Nb₂O₅, SrTa₂O₆, LaLuO₃ and a bismuth borate.", "electronic_dielectric_constant": 3.35, "static_dielectric_constant": 7.9, "mean_born_charges_e": {"Al": 2.65, "N": -2.29, "O": -1.96, "Si": 3.22}}, "run_times": ["r²SCAN+rVV10 relaxation, perturbation theory with a field and Allen–Feldman sums in our DFT code (103 atoms): 384 s on 16 vCPUs (AMD EPYC)."]}